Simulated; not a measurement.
{"step": "cyclo[CCHCHCHCH]* → CHCHCHCHC*", "face": "CsCl-type RuSi(110)", "about": "Part of a network of reactions for the thermal atomic layer deposition of RuSi on itself. The slab was cut from the crystal at rev-vdW-DF2's lattice (a = 2.931 Å), and is 6.3 Å thick, with its lowest 50% of atoms held and Ru and Si outermost. In rev-vdW-DF2 it had the lowest surface energy of 8 endings of 5 low-index faces that aren't polar, each in its smallest cell, at chemical potentials midway between those of the film's equilibria with its two neighbouring solids. In rev-vdW-DF2's tests of this slab with Cl, CO and an adatom, a finer k-mesh than the energies' moved an energy of adsorption by up to 0.03 eV (1.5%), a wider cell (where the site was the same) by 0.02 eV (1.1%), and more held layers by 0.04 eV (2.2%), where the percentages are of those energies' mean size. The film is taken to be this form of the crystal, though it may grow in another, or be amorphous.", "method": "Plane-wave PAW DFT in our DFT code. rev-vdW-DF2 made the structures and vibrations, from starts that learned potentials proposed, and r²SCAN+rVV10, optB88-vdW and RPBE are single points on those structures. optB88-vdW is close kin to rev-vdW-DF2, so their agreement shows little, and RPBE has no dispersion, so it binds large fragments too weakly. A star marks what is adsorbed. Each fragment is alone in its cell on a clean face, where a film that grows is crowded and rough. Energies are electronic, with no zero-point energy unless they say so. The slab is Ru32Si32, with its lowest 32 atoms held, in a cell of 0.97 nm² by 22.5 Å, with a dipole correction. Its k-mesh is 2×2 shifted for structures and 3×3 for energies, which are extrapolated from a Gaussian smearing of 0.2 eV. Each energy had a search for lower electronic states. rev-vdW-DF2's also tested for a magnet, and the other methods have spin only where it found one. Wavenumbers are with the slab held still, so by the reduced mass the stretch of a bond to one of its atoms is too low, by up to about half where that atom is much the lighter. Reactants and products are each at their lowest found, and apart, from runs that aren't among those timed here. Atoms count as bonded within 1.22 times the sum of their covalent radii plus 0.1 Å, and hollows of different stacking aren't told apart.", "search": "The learned potential PET-MAD began 18 scans and 40 guesses with the bonds half made, and refined the lowest, which it also tried at 24 other places. Another learned potential climbed from 32 copies of the lowest tops. DFT tried 2 of the lowest paths, and a lower one may exist. Moves between sites and conformers are taken to be faster than the step. One calculator jumped between all these structures, which is the likely cause of any warning on its trajectory's energy.", "known_errors": ["Against 15 barriers of small molecules on Ru, Rh, Ir and NiAl, derived from measurements (three are those of functionals that match molecular beams, one of them RPBE), the mean absolute error was 0.41 eV (46% of the mean size) in rev-vdW-DF2, 0.50 (55%) in r²SCAN+rVV10, 0.35 (39%) in optB88-vdW and 0.16 (18%) in RPBE. On average rev-vdW-DF2 put the 7 from the gas 0.56 eV (77%) too low, the 5 splittings on the surface 0.29 eV (31%) too low and the 3 recombinations 0.28 eV (22%) too high. In rev-vdW-DF2, 29 differences between them of over 0.2 eV (0.87 on average) were 58% off, and 86% had the right sign. So rev-vdW-DF2 missed our pass mark (0.2 eV and 25%, with differences under 50% off and 85% right in sign). RPBE met it. Trends between faces are barely tested. No measured case had a halogen, a precursor or a large ligand, or was on Mo or a silicide.", "A random 162 steps were searched again on PET-MAD alone, about three times as hard and from another seed. In rev-vdW-DF2 its top was over 0.1 eV lower (about 14% of a typical barrier) in 24, and that much higher in 11. Only 10 of the lower ones were converged saddles that lead to the products, and those were at most 0.5 eV lower.", "As a test of the program alone, VASP made r²SCAN+rVV10 single points on the same structures for 1099 steps of smaller fragments without spin. Its barriers differed from our DFT code's by a mean 0.004 eV (0.6% of their mean size), and by at most 0.03."], "outcome": "The top is a saddle that was converged on DFT's forces, with a negative curvature along its mode. DFT relaxations from its two sides gave the structures before and after it. Those could stop at 0.05 eV/Å, so either may be a shelf and no true minimum.", "top_above_the_reactants_eV": {"rev-vdW-DF2": 1.29, "r²SCAN+rVV10": 1.36, "optB88-vdW": 1.35, "RPBE": 1.38, "range": "0.09 eV, 7% of their mean size (0.07 eV without RPBE)"}, "reaction_energy_eV": {"rev-vdW-DF2": 0.21, "r²SCAN+rVV10": 0.17, "optB88-vdW": 0.01, "RPBE": 0.22, "range": "0.21 eV, 138% of their mean size (0.20 eV without RPBE)", "signs": "too near zero to tell"}, "rates": {"about": "By transition-state theory, at kT/h over the highest in free energy of the top and the two sides, with no tunnelling, diffusion or count of equivalent paths. Where two fragments meet, a constant is per site, and is to be multiplied by both coverages. The adsorbate's atoms vibrate harmonically on a rigid slab, with imaginary modes and those under 50 cm⁻¹ raised to that, which understates the entropy of what is loosely bound.", "°C": [200, 300, 400], "forward": {"rev-vdW-DF2_zero_point_change_to_the_top_eV": -0.07, "rev-vdW-DF2_prefactor_over_the_top_at_300_°C_per_s": "6.3e+12", "log10_rate_constant_per_s": {"rev-vdW-DF2": [-0.3, 2.0, 3.7], "r²SCAN+rVV10": [-1.0, 1.5, 3.2], "optB88-vdW": [-0.9, 1.6, 3.3], "RPBE": [-1.2, 1.3, 3.1], "range": [0.9, 0.7, 0.6], "range_without_RPBE": [0.7, 0.5, 0.5]}}, "backward": {"rev-vdW-DF2_zero_point_change_to_the_top_eV": -0.05, "rev-vdW-DF2_prefactor_over_the_top_at_300_°C_per_s": "7.4e+12", "log10_rate_constant_per_s": {"rev-vdW-DF2": [1.8, 3.7, 5.1], "r²SCAN+rVV10": [0.7, 2.9, 4.4], "optB88-vdW": [-1.0, 1.5, 3.2], "RPBE": [1.0, 3.1, 4.6], "range": [2.8, 2.2, 1.9], "range_without_RPBE": [2.8, 2.2, 1.9]}}}, "in_rev-vdW-DF2": {"apart": {"cyclo[CCHCHCHCH]*": "C to 2 Ru and 1 Si; C to 1 Ru (×2)", "CHCHCHCHC*": "C to 2 Ru and 1 Si; C to 1 Ru; C to 1 Ru and 1 Si"}, "along_the_path": {"before": {"eV_against_the_top_on_the_structures_mesh": -1.29, "parting_C1–C8_Å": 1.46, "bonded": "C to 2 Ru and 1 Si; C to 1 Ru (×2)"}, "top": {"eV_against_the_top_on_the_structures_mesh": 0.0, "parting_C1–C8_Å": 2.08, "bonded": "C to 2 Ru and 1 Si; C to 1 Ru (×2)"}, "after": {"eV_against_the_top_on_the_structures_mesh": -0.66, "parting_C1–C8_Å": 2.72, "bonded": "C to 2 Ru and 1 Si; C to 1 Ru (×2)"}}, "at_the_top": {"bonds_to_the_slab_Å": {"C1–Si(s)": [1.84], "C1–Ru(s)": [2.16, 2.21], "C2–Ru(s)": [2.26], "C8–Ru(s)": [2.04]}, "own_bonds_Å": {"C1–C2": 1.43, "C2–H3": 1.09, "C2–C4": 1.45, "C4–H5": 1.09, "C4–C6": 1.36, "C6–H7": 1.09, "C6–C8": 1.43, "C8–H9": 1.1}, "bader_charge_e": -1.12, "bader_charges_e": {"C1": -0.99, "C2": -0.08, "H3": 0.05, "C4": -0.02, "H5": 0.04, "C6": -0.03, "H7": 0.05, "C8": -0.19, "H9": 0.04}, "work_function_eV": {"clean": 5.14, "with_it": 4.53}, "d_band_centre_of_the_bonded_atoms_when_clean_eV": -1.33, "largest_move_of_a_slab_atom_Å": 0.3, "wavenumbers_cm-1": "387i 106 128 237 281 330 431 496 565 642 705 744 795 809 882 1021 1053 1090 1165 1168 1321 1357 1488 2973 3037 3062 3109", "structure_Å": "C1 0.00 0.00 1.20; C2 0.98 0.56 2.07; H3 0.87 1.60 2.40; C4 1.66 -0.38 2.94; H5 2.48 -0.07 3.59; C6 1.09 -1.62 2.96; H7 1.37 -2.39 3.69; C8 0.05 -1.90 2.03; H9 -0.81 -2.46 2.42; Si(s) -1.18 0.84 0.06; Ru(s) 0.03 -1.79 -0.01; Ru(s) 1.72 0.57 -0.06"}}, "notes_on_the_results": {"doubts": ["CHCHCHCHC* moves an atom of the slab by 1.34 Å, so it doesn't simply lie on the face as that was cut."]}, "run_times": ["a search for a fragment's poses with the learned potential PET-MAD (73 atoms): 544 s on 16 vCPUs (AMD EPYC).", "a search for a step's saddles with the learned potential PET-MAD (73 atoms): 524 s on 16 vCPUs (Intel Xeon).", "rev-vdW-DF2 search for a saddle and its ends in our DFT code, with the learned potential PET-MAD choosing the steps (73 atoms): 460 s on 16 vCPUs (AMD EPYC).", "rev-vdW-DF2 relaxation of a slab in our DFT code (64 atoms): 22 s on 16 vCPUs (AMD EPYC).", "rev-vdW-DF2 single point on a slab in our DFT code, with a search for lower electronic states, 3 runs (64 to 73 atoms): 13 to 141 s each on 16 vCPUs (AMD EPYC).", "r²SCAN+rVV10 single point on a slab in our DFT code, with a search for lower electronic states, 2 runs (64 to 73 atoms): 57 to 82 s each on 16 vCPUs (AMD EPYC).", "optB88-vdW single point on a slab in our DFT code, with a search for lower electronic states, 2 runs (64 to 73 atoms): 25 to 53 s each on 16 vCPUs (AMD EPYC, Intel Xeon).", "RPBE single point on a slab in our DFT code, with a search for lower electronic states, 2 runs (64 to 73 atoms): 15 to 38 s each on 16 vCPUs (AMD EPYC, Intel Xeon).", "searches for saddles and their ends with a learned potential, and not DFT (73 atoms): 21 s on one shared H100.", "rev-vdW-DF2 force constants of an adsorbate by finite differences in our DFT code, 2 runs (73 atoms): 180 to 330 s each on 16 vCPUs (AMD EPYC)."]}